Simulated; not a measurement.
{"formula": "V2CoPt6", "space_group": "Fmmm", "property": "Bader charges", "method": {"name": "r²SCAN, with Bader's analysis of the density", "program": "our DFT code", "known_error": "In our tests on over 100 crystals, our DFT code's and VASP's mean charges of an element differed by 0.01 e in the median, and by about 0.3 e at most, in perchlorates, where our DFT code's match a calculation with all the electrons."}, "notes": ["Sites are numbered by element in the order of the structure's list, and are given only where an element's atoms differ by 0.05 e or more.", "A Bader charge is not an oxidation state: in a salt it's usually smaller, and in an alloy it also counts how the atoms share the space.", "Our own script averages the atoms' charges, and gives any maximum of the density on a bond between two like atoms of a non-metal or metalloid to those atoms.", "Electrons between the atoms, as in an electride, count as an atom's unless the density has a maximum there.", "The values leave out spin–orbit coupling.", "The remaining notes are on the crystal's structure and ground state.", "r²SCAN puts the magnetic metals Cr, Fe and Co too low in energy beside many of their compounds, so one that has been made can seem unstable, most of all where that element is among its competing phases.", "r²SCAN can give a metal moments that are too large, or that the real one lacks, and can choose the wrong order."], "structure": {"cell": {"a": 3.866, "b": 11.538, "c": 11.613}, "sites": [["V", "8i", 0, 0, 0.3388], ["Co", "4a", 0, 0, 0], ["Pt", "8h", 0, 0.3416, 0], ["Pt", "16m", 0, 0.1547, 0.1674]], "relaxed_in": "r²SCAN", "starting_structure": "a calculated one from the Alexandria database"}, "values": {"mean_charges_e": {"V": 1.36, "Co": 0.45, "Pt": -0.53}, "charges_of_unlike_sites_e": {"Pt1": -0.49, "Pt2": -0.55}, "mean_basin_volumes_Å3": {"V": 8.8, "Co": 10.1, "Pt": 17.0}}, "ground_state": {"method": "r²SCAN", "program": "our DFT code", "energy_above_hull_meV_per_atom": 4, "magnetic_order": "antiferromagnetic"}, "run_times": {"this_property": ["Our DFT code, r²SCAN single point with Bader charges (18 atoms, 324 k-points, spin-polarised): 52 s on 16 vCPUs (AMD EPYC)."]}}